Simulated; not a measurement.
{"formula": "Li2SrRu2O7", "space_group": "I4/mmm", "property": "magnetic ground state among collinear orders", "method": {"name": "r²SCAN", "program": "dft", "known_error": "On insulators without a U in our tests, it told rightly whether a magnet has a net moment or is an antiferromagnet in 124 of 135, missed measured ordered moments by 0.4 μB on average, and gave an order to 9 of 22 that really have none. Its competing phases and elements may have used any of our builds. Put on one zero, their energies agreed within 0.13 meV per atom in nine of ten, but about one magnetic run in fifty ended in another state."}, "notes": ["The moments are spins alone, and a site's is that within a sphere whose radius is about 0.4 of its atom's shortest bond. That holds only a third to three quarters of a 4d or 5d ion's spin.", "A label such as O2 counts that element's sites, in the structure's order."], "caution": "Some of these results are doubtful; see the notes after them.", "structure": {"cell": {"a": 3.859, "c": 17.539}, "sites": [["Li", "4d", 0, 0.5, 0.25], ["Sr", "2a", 0, 0, 0], ["Ru", "4e", 0, 0, 0.384], ["O", "2b", 0, 0, 0.5], ["O", "4e", 0, 0, 0.2786], ["O", "8g", 0, 0.5, 0.109]], "relaxed_in": "r²SCAN", "starting_structure": "a calculated one from the Open Quantum Materials Database"}, "values": {"magnetic_order": "antiferromagnetic", "kind_of_order_is_decided_in_this_method": true, "net_moment_μB_per_formula_unit": 0.0, "site_moments_μB": {"Ru": [1.28, -1.28], "O2": [0.24, -0.24]}, "list_of_orders": [{"order": "the ground state's order (spins opposed in all of the Ru–Ru pairs at 3.88 Å, all at 4.08 Å and half at 5.43 Å)", "energy_meV_per_magnetic_atom": -167}, {"order": "spins opposed in all of the Ru–Ru pairs at 3.88 Å, none at 4.08 Å and half at 5.43 Å", "energy_meV_per_magnetic_atom": -158}, {"order": "spins opposed in half of the Ru–Ru pairs at 3.88 Å, all at 4.08 Å and half at 5.43 Å", "energy_meV_per_magnetic_atom": -95}, {"order": "spins opposed in half of the Ru–Ru pairs at 3.88 Å, none at 4.08 Å and half at 5.43 Å", "energy_meV_per_magnetic_atom": -77}, {"order": "parallel spins", "energy_meV_per_magnetic_atom": 0}]}, "ground_state": {"method": "r²SCAN", "program": "dft", "energy_above_hull_meV_per_atom": 44}, "notes_on_the_results": {"notes": ["By their coarse meshes of k-points, the list's energies can be several meV off.", "Spins are opposed in all of the Ru–Ru pairs at 3.86 Å and in all at 4.07 Å. The pairs that O bridges at over 140° are Ru–O–Ru at 3.86 Å (173°) and 4.07 Å (180°), all opposed.", "This is the lowest state found from nine collinear starts. The list's distances and energies, per Ru, are from rougher runs with fewer k-points, on the structure relaxed from parallel spins. With the two compared states relaxed and with the full k-points, this state lies 190 meV per Ru below parallel spins. The list leaves out further states, from −34 up. In the list, the state at 0 is a metal.", "Without a U, the gap in r²SCAN of a compound with moments on an open d shell can be several times too narrow.", "The ground state leaves out spin–orbit coupling, which is strong on Ru, and can change or remove the moments, and with them the order and any gap."]}}